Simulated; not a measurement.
{"formula": "Ni2Pd4Pt3", "space_group": "C2/m", "property": "orbital make-up of the electronic states", "method": {"name": "r²SCAN, with Löwdin's projections of the states", "program": "our DFT code", "known_error": "In our tests on 61 crystals, our DFT code and VASP agreed within 0.05 eV on a centre and 1 point on a share nine times in ten, but another choice of orbitals often changes a share by 10 to 60% of itself, and typically moves a centre by 0.1 eV, or by 0.3 for an early metal's d and 0.7 for a metal's p."}, "notes": ["Our DFT code projects the states on free atoms' orbitals, made orthogonal by Löwdin's method, and our own script averages over energy, so counts and shares are approximate.", "A shell's centre is the mean energy of the middle 80% of its filled states, over all its element's atoms, and its marks are the means around their 10% and 90% points. Its count includes its share of the bonds, so a formally empty shell has one too.", "Energies are from the Fermi level, and states are counted down to −12 eV. A shell may have gaps between its marks, so its centre is a mean and needn't be a level. Weight in a distant band can pull a mark far out, and the centre too.", "Densities of states are of both spins, and are converged to about 5%, except beside narrow peaks and in dips. Those at the Fermi level are averaged over about 0.1 eV, so beside a steep edge they take in its tail.", "The rest of the states lies in shells that aren't named, such as most elements' outer s, or in no orbital, as between the atoms. Most metals' empty p shells aren't projected on, so their neighbours' counts and shares take in part of that weight.", "These states are calculated without spin–orbit coupling, which would split Pt 5d.", "The remaining notes are on the crystal's structure and ground state.", "r²SCAN can give a metal moments that are too large, or that the real one lacks, and can choose the wrong order."], "structure": {"cell": {"a": 11.656, "b": 3.862, "c": 6.057, "beta": 109.11}, "sites": [["Ni", "4i", 0.3339, 0, 0.0017], ["Pd", "4i", 0.2215, 0, 0.3241], ["Pd", "4i", 0.4466, 0, 0.6713], ["Pt", "2a", 0, 0, 0], ["Pt", "4i", 0.118, 0, 0.6872]], "relaxed_in": "r²SCAN", "starting_structure": "a calculated one from the Alexandria database"}, "values": {"filled_shells": {"Ni 3d": {"electrons_per_atom": 8.6, "centre_eV": -2.34, "lower_mark_eV": -4.4, "upper_mark_eV": -0.7}, "Pd 4d": {"electrons_per_atom": 9.3, "centre_eV": -2.88, "lower_mark_eV": -5.2, "upper_mark_eV": -0.7}, "Pt 5d": {"electrons_per_atom": 9.0, "centre_eV": -3.22, "lower_mark_eV": -5.5, "upper_mark_eV": -0.7}}, "states_at_the_fermi_level_per_eV_per_atom": 0.89, "mean_states_per_eV_per_atom_in_ranges_from_the_fermi_level": {"−1.5 to 0 eV": 1.56, "−0.3 to 0 eV": 1.18, "0 to 0.3 eV": 0.77, "0 to 1.5 eV": 0.56}, "shares_at_the_fermi_level_percent": {"Pd 4d": 38, "Pt 5d": 33, "Ni 3d": 19, "the rest": 9}, "states_at_the_fermi_level_per_eV_per_atom_of_its_element": {"Ni 3d": 0.77, "Pd 4d": 0.77, "Pt 5d": 0.87}}, "ground_state": {"method": "r²SCAN", "program": "our DFT code", "energy_above_hull_meV_per_atom": 33, "magnetic_order": "ferromagnetic"}, "notes_on_the_results": {"notes": ["Within 1.5 eV of the Fermi level the density of states, per eV and atom and averaged over about 0.1 eV, is highest (1.88) at −0.95 eV. Within 1.5 eV of the Fermi level it is lowest (0.25) at +1.40 eV."]}, "run_times": {"this_property": ["Our DFT code, r²SCAN single point with density of states (9 atoms, 600 k-points, 3,888-point k-mesh for the density of states, spin-polarised): 2.6 min on 16 vCPUs (AMD EPYC)."]}}